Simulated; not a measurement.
{"step": "SiHI3* → SiHI2* + I*", "face": "MnP-type RhSi(011)", "about": "Part of a network of reactions for the thermal atomic layer deposition of RhSi on itself. The slab was cut from the crystal at rev-vdW-DF2's lattice (a = 5.570, b = 3.107, c = 6.393 Å), and is 7.0 Å thick, with its lowest 50% of atoms held and Si outermost. In rev-vdW-DF2 it had the lowest surface energy of 38 endings of 9 low-index faces that aren't polar, each in its smallest cell, at chemical potentials midway between those of the film's equilibria with its two neighbouring solids. In rev-vdW-DF2's tests of this slab with Cl, CO and an adatom, a finer k-mesh than the energies' moved an energy of adsorption by up to 0.02 eV (1.2%), and more held layers by 0.05 eV (3.8%), where the percentages are of those energies' mean size. The film is taken to be this form of the crystal, though it may grow in another, or be amorphous.", "method": "Plane-wave PAW DFT in our DFT code. rev-vdW-DF2 made the structures and vibrations, from starts that learned potentials proposed, and r²SCAN+rVV10, optB88-vdW and RPBE are single points on those structures. optB88-vdW is close kin to rev-vdW-DF2, so their agreement shows little, and RPBE has no dispersion, so it binds large fragments too weakly. A star marks what is adsorbed. Each fragment is alone in its cell on a clean face, where a film that grows is crowded and rough. Energies are electronic, with no zero-point energy unless they say so. The slab is Rh48Si48, with its lowest 48 atoms held, in a cell of 1.58 nm² by 25 Å, with a dipole correction. Its k-mesh is 2×2 shifted for structures and 2×2 shifted for energies, which are extrapolated from a Gaussian smearing of 0.2 eV. Each energy had a search for lower electronic states. rev-vdW-DF2's also tested for a magnet, and the other methods have spin only where it found one. Wavenumbers are with the slab held still, so by the reduced mass the stretch of a bond to one of its atoms is too low, by up to about half where that atom is much the lighter. Reactants and products are each at their lowest found, and apart, from runs that aren't among those timed here. For a metal complex that any cycle doses, a whole silane, H2, O2, O3 and N2O, that is only among the forms in which it lands from the gas. Free molecules and solids were relaxed in rev-vdW-DF2 too, in cells and meshes of their own, and each method has one cutoff for them and the slab. Atoms count as bonded within 1.22 times the sum of their covalent radii plus 0.1 Å, and hollows of different stacking aren't told apart.", "search": "The learned potential PET-MAD began 18 scans and 40 guesses with the bonds half made, and refined the lowest, which it also tried at 24 other places. Another learned potential climbed from 32 copies of the lowest tops. DFT tried 3 of the lowest paths, and a lower one may exist. Moves between sites and conformers are taken to be faster than the step. One calculator jumped between all these structures, which is the likely cause of any warning on its trajectory's energy.", "known_errors": ["Against 15 barriers of small molecules on Ru, Rh, Ir and NiAl, derived from measurements (three are those of functionals that match molecular beams, one of them RPBE), the mean absolute error was 0.41 eV (46% of the mean size) in rev-vdW-DF2, 0.50 (55%) in r²SCAN+rVV10, 0.35 (39%) in optB88-vdW and 0.16 (18%) in RPBE. On average rev-vdW-DF2 put the 7 from the gas 0.56 eV (77%) too low, the 5 splittings on the surface 0.29 eV (31%) too low and the 3 recombinations 0.28 eV (22%) too high. In rev-vdW-DF2, 29 differences between them of over 0.2 eV (0.87 on average) were 58% off, and 86% had the right sign. So rev-vdW-DF2 missed our pass mark (0.2 eV and 25%, with differences under 50% off and 85% right in sign). RPBE met it. Trends between faces are barely tested. No measured case had a halogen, a precursor or a large ligand, or was on Mo or a silicide.", "A random 162 steps were searched again on PET-MAD alone, about three times as hard and from another seed. In rev-vdW-DF2 its top was over 0.1 eV lower (about 14% of a typical barrier) in 24, and that much higher in 11. Only 10 of the lower ones were converged saddles that lead to the products, and those were at most 0.5 eV lower.", "As a test of the program alone, VASP made r²SCAN+rVV10 single points on the same structures for 1099 steps of smaller fragments without spin. Its barriers differed from our DFT code's by a mean 0.004 eV (0.6% of their mean size), and by at most 0.03."], "outcome": "In DFT a rough band between a minimum of the reactants and one of the products showed no saddle above both, so the top is the highest minimum on it.", "top_above_the_reactants_eV": {"rev-vdW-DF2": -0.04, "r²SCAN+rVV10": -0.04, "optB88-vdW": -0.03, "RPBE": -0.24, "range": "0.21 eV, of values near zero (0.01 eV without RPBE)"}, "top_above_the_free_molecule_eV": {"rev-vdW-DF2": -0.92, "r²SCAN+rVV10": -0.97, "optB88-vdW": -1.0, "RPBE": 0.21, "range": "1.21 eV, 156% of their mean size (0.08 eV without RPBE)", "signs": "differ, but only by RPBE's"}, "reaction_energy_eV": {"rev-vdW-DF2": -1.78, "r²SCAN+rVV10": -1.89, "optB88-vdW": -1.62, "RPBE": -1.56, "range": "0.33 eV, 19% of their mean size (0.27 eV without RPBE)", "signs": "agree"}, "rates": {"about": "By transition-state theory, at kT/h over the highest in free energy of the top and the two sides, with no tunnelling, diffusion or count of equivalent paths. Where two fragments meet, a constant is per site, and is to be multiplied by both coverages. The adsorbate's atoms vibrate harmonically on a rigid slab, with imaginary modes and those under 50 cm⁻¹ raised to that, which understates the entropy of what is loosely bound.", "°C": [200, 300, 400], "forward": "In every method its free energy only falls, so it's at the theory's ceiling of kT/h, about 1e13 per s.", "backward": {"rev-vdW-DF2_zero_point_change_to_the_top_eV": -0.01, "rev-vdW-DF2_prefactor_over_the_top_at_300_°C_per_s": "3.7e+13", "log10_rate_constant_per_s": {"rev-vdW-DF2": [-5.8, -2.4, 0.0], "r²SCAN+rVV10": [-7.0, -3.4, -0.8], "optB88-vdW": [-4.1, -1.0, 1.2], "RPBE": [-3.5, -0.4, 1.7], "range": [3.5, 3.0, 2.5], "range_without_RPBE": [2.9, 2.4, 2.0]}}, "from_the_gas": {"about": "Of an ideal gas that is trapped at every collision, and then either leaves or takes this step, on 15 sites a nm².", "collisions_per_site_and_s_at_10_Pa": [4000.0, 3600.0, 3300.0], "log10_chance_per_collision": {"rev-vdW-DF2": [0.0, 0.0, 0.0], "r²SCAN+rVV10": [0.0, 0.0, 0.0], "optB88-vdW": [0.0, 0.0, 0.0], "RPBE": [-9.6, -8.5, -7.6], "range": [9.6, 8.5, 7.6], "range_without_RPBE": [0.0, 0.0, 0.0]}}}, "in_rev-vdW-DF2": {"apart": {"SiHI3*": "I to 1 Rh (×2)", "I*": "I to 2 Rh and 1 Si", "SiHI2*": "Si to 2 Rh; H to 1 Rh; I to 1 Si"}, "along_the_path": {"before": {"eV_against_the_top_on_the_structures_mesh": 0.0, "parting_Si2–I5_Å": 2.46, "bonded": "I to 1 Si; H to 1 Rh"}, "top": {"eV_against_the_top_on_the_structures_mesh": 0.0, "parting_Si2–I5_Å": 2.46, "bonded": "I to 1 Si; H to 1 Rh"}, "after": {"eV_against_the_top_on_the_structures_mesh": -1.34, "parting_Si2–I5_Å": 4.26, "bonded": "Si to 2 Rh; H to 1 Rh; I to 1 Si (×2)"}}, "at_the_top": {"bonds_to_the_slab_Å": {"I1–Si(s)": [3.13], "H3–Rh(s)": [1.86]}, "own_bonds_Å": {"I1–Si2": 2.52, "Si2–H3": 1.54, "Si2–I4": 2.46, "Si2–I5": 2.46}, "bader_charge_e": -0.01, "bader_charges_e": {"I1": -0.36, "Si2": 1.71, "H3": -0.52, "I4": -0.42, "I5": -0.41}, "work_function_eV": {"clean": 4.84, "with_it": 4.61}, "d_band_centre_of_the_bonded_atoms_when_clean_eV": -2.07, "largest_move_of_a_slab_atom_Å": 0.05, "wavenumbers_cm-1": "5 13 14 27 28 41 63 71 104 213 347 372 481 687 1783", "structure_Å": "I1 0.00 0.00 3.07; Si2 2.48 0.06 2.63; H3 2.51 0.02 1.08; I4 3.45 2.20 3.33; I5 3.59 -1.86 3.71; Si(s) -0.53 0.50 0.03; Rh(s) 3.45 -0.29 -0.49"}}, "notes": ["SiHI3* is taken as it lands from the gas, with no full bond from its Si to the slab. A form with one may be much lower, and may be the one in which it lands on another face.", "In RPBE the reactant lies above the free molecule at this structure, so that method's rates here mean little.", "In rev-vdW-DF2, r²SCAN+rVV10, RPBE the top lies below the reactants or the products, so the barrier is only the rise to the higher of those."], "run_times": ["a search for a fragment's poses with the learned potential PET-MAD (101 atoms): 778 s on 16 vCPUs (Intel Xeon).", "a search for a step's saddles with the learned potential PET-MAD (101 atoms): 1,608 s on 16 vCPUs (AMD EPYC).", "rev-vdW-DF2 search for a saddle and its ends in our DFT code, with the learned potential PET-MAD choosing the steps, 2 runs (101 atoms): 681 to 3,567 s each on 16 vCPUs (AMD EPYC, Intel Xeon).", "rev-vdW-DF2 relaxation of a slab in our DFT code (96 atoms): 34 s on 16 vCPUs (AMD EPYC).", "rev-vdW-DF2 single point on a slab in our DFT code, with a search for lower electronic states, 3 runs (96 to 101 atoms): 30 to 315 s each on 16 vCPUs (AMD EPYC).", "r²SCAN+rVV10 single point on a slab in our DFT code, with a search for lower electronic states, 2 runs (96 to 101 atoms): 138 to 141 s each on 16 vCPUs (AMD EPYC).", "optB88-vdW single point on a slab in our DFT code, with a search for lower electronic states, 2 runs (96 to 101 atoms): 26 to 50 s each on 16 vCPUs (AMD EPYC).", "RPBE single point on a slab in our DFT code, with a search for lower electronic states, 2 runs (96 to 101 atoms): 19 to 29 s each on 16 vCPUs (AMD EPYC).", "searches for saddles and their ends with a learned potential, and not DFT (101 atoms): 7 s on one shared H100.", "rev-vdW-DF2 force constants of an adsorbate by finite differences in our DFT code (101 atoms): 751 s on 16 vCPUs (AMD EPYC)."]}